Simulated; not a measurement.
{"formula": "BiSb3Te6", "space_group": "Cm", "property": "point defect", "of": {"defect": "Mn on Sb's site", "site": ["Sb", "2a", 0.1931, 0, 0.3981]}, "method": {"name": "r²SCAN+rVV10 supercell at one k-point, searched from several starting structures in PBEsol, corrected for its size, and set against HSE06's band edges", "program": "VASP 6.6.1, with our DFT code for the band edges and the permittivity, and pydefect 0.10.1 for the correction", "known_error": "Twenty-nine levels of Ti to Cu, nearly all in tetrahedral semiconductors, were 0.2 eV from measured ones on average, but both in gaps of over 3.5 eV were 0.8 too high; formation energies were 0.5 eV off for Schottky and Frenkel pairs, nearly all in halides, and a like calculation of neutral oxygen vacancies was 0.8 eV off."}, "notes": ["Where Mn has a partly filled d or f shell, its levels are less sure, since r²SCAN misplaces such a shell.", "Only the nearest neighbours are listed, so longer bonds may be left out.", "The remaining notes are on the crystal's structure and ground state.", "The ground state's two gaps alone don't show whether spin–orbit coupling has inverted the bands.", "Without spin–orbit coupling, the gap in r²SCAN+rVV10 of a compound of Pb, Bi or Po can be far wider than the real one, as it is in PbTe and Bi₂Te₃.", "With spin–orbit coupling a gap in r²SCAN+rVV10 is usually too narrow, unless the bands are inverted, so it needn't be nearer the real one than the gap without."], "caution": "Some of these results are doubtful; see the notes after them.", "structure": {"cell": {"a": 20.88, "b": 4.313, "c": 7.473, "beta": 96.87}, "sites": [["Bi", "2a", 0, 0, 0], ["Sb", "2a", 0.1931, 0, 0.3981], ["Sb", "2a", 0.4961, 0, 0.5022], ["Sb", "2a", 0.6881, 0, 0.8981], ["Te", "2a", 0.095, 0, 0.6962], ["Te", "2a", 0.2715, 0, 0.0896], ["Te", "2a", 0.4147, 0, 0.7988], ["Te", "2a", 0.5965, 0, 0.2028], ["Te", "2a", 0.7718, 0, 0.5937], ["Te", "2a", 0.9153, 0, 0.3132]], "relaxed_in": "r²SCAN+rVV10", "starting_structure": "a calculated one from the Alexandria database"}, "values": {"host_band_gap_eV": 0.52, "stable_charges": [0, -1], "further_charges_may_be_stable": true, "transition_levels": [{"charges": "0/-1", "above_valence_band_eV": null, "below_conduction_band_eV": null}], "formation_energy_with_fermi_level_at_valence_band_top_eV": {"0": null, "-1": 0.47}, "formation_energy_with_fermi_level_in_mid_gap_eV": 0.21, "growth_for_these_energies": {"favours_the_defect": "most", "chemical_potentials_from_elements_at_0_K_eV": {"Mn": -1.06, "Sb": -0.22}, "in_equilibrium_with": ["solid Bi₂Te₃ from the Materials Project", "solid MnTe from our own calculations", "solid MnTe₂ from the Materials Project"]}, "unpaired_electrons": {"-1": 5}}, "ground_state": {"method": "r²SCAN+rVV10", "program": "our DFT code", "energy_above_hull_meV_per_atom": 0, "magnetic_order": "none"}, "notes_on_the_results": {"notes": ["Charges from +4 to −4 were calculated, in a supercell of 50 atoms whose images lie 11.4 Å apart. There, at one mean-value k-point, away from Γ, VASP relaxed 51 defect structures with PBEsol, and then, with r²SCAN+rVV10, the best at each charge that the defect held. A relaxation stops, often at its first step in the second functional, once it is predicted to gain under 4 meV more in the first or 8 meV in the second, and that gain is counted. One that runs out of steps may have up to 50 meV left. The size correction (after Kumagai and Oba) uses a static permittivity of 24 to 196 by axis, from our DFT code's perturbation theory with r²SCAN. That functional gives this crystal a direct gap of only 0.38 eV, so the permittivity is a rough one, from a coarse k-mesh that avoids the points of high symmetry. Of three sites it is on the one that is lowest at a charge of +4, by 0.07 and 0.20 eV in PBEsol. Its other charges were started only there, and on another site its levels may differ.", "Aligned by the mean electrostatic potential, HSE06's valence-band top lies 0.12 eV below r²SCAN+rVV10's, and its conduction-band bottom 0.04 eV above r²SCAN+rVV10's, whose gap is 0.35 eV with the supercell's settings. These values leave out spin–orbit coupling, which narrows the ground state's gap by 0.29 eV. Unless it is said below, a deep level stays put while those edges move, so its depth changes by that edge's shift.", "The level (0/−1) isn't given: a further hole may well be held like the one before it, but this method can't show how deeply. It isn't known whether the defect can turn positive.", "At a charge of −1, with five unpaired electrons and 96% of the atoms' spin on one Mn, it has 6 Te at 2.89 to 3.06 Å, where Sb had 6 Te at 2.98 to 3.20 Å.", "These further numbers aren't settled. A state at a charge of 0 isn't counted, since some of the charge is in a band. If it is counted, then by r²SCAN+rVV10's own states, at +4, +3, +2, +1, 0, −1, −2, −3 and −4, (0/−1) lies 0.36 eV inside the valence band. A carrier in a wide orbital is counted from its band edge there, and moves with it from r²SCAN to HSE06. The energy of so spread a hole depends on the cell. At its one k-point, the perfect crystal's highest filled level lies 0.39 eV below the valence-band top.", "These numbers aren't settled, and are only for information. With the Fermi level at the valence-band top, the formation energy came out at 0.46 eV or less at a charge of 0. A bound isn't a run's energy, but that of the next charge with a weakly bound carrier added.", "With the Fermi level at the valence-band top, the formation energy is 4.29 eV at a charge of +4, 3.66 eV at +2 and 5.13 eV at −4. By these runs those charges are never stable, and in a larger cell the defect may not keep them.", "Elemental Mn is taken as antiferromagnetic, body-centred cubic δ-Mn. That came out below α-Mn, the real form at room temperature, in the collinear magnetic orders that we calculated. With the Fermi level less than 0.05 eV below the conduction-band bottom its energy is below zero, so it would form until it had pushed the Fermi level back."]}, "run_times": {"this_property": ["Our DFT code, r²SCAN single point, 2 runs (10 atoms): 8 s (36 k-points) and 26 s (135 k-points) on 4 vCPUs (AMD EPYC).", "Our DFT code, r²SCAN single point with band energies (10 atoms, 80 k-points, bands at 130 k-points): 25 s on 16 vCPUs (AMD EPYC).", "Our DFT code, r²SCAN single point with band energies, 3 runs (10 atoms): from 19 s (64 k-points, bands at 4 k-points) to 23 s (80 k-points, bands at 5 k-points) on 4 vCPUs (AMD EPYC), summing to 63 s.", "Our DFT code, HSE06 single point with band energies (10 atoms, 64 k-points, bands at 6 k-points): 6.8 min on 16 vCPUs (AMD EPYC).", "Our DFT code, r²SCAN DFPT permittivity and Born charges with their ground state (10 atoms, 25 k-points): 2.1 min on 16 vCPUs (AMD EPYC).", "Our DFT code, r²SCAN DFPT Γ-point phonons with their ground state (10 atoms, 25 k-points): 9.8 min on 16 vCPUs (AMD EPYC).", "pydefect, finite-size charge corrections, 52 runs: 2 to 4 s each on 4 vCPUs, summing to 2.3 min.", "Its runs, timed or not, include those on the perfect crystal, and any on an element, but not those behind its hull of competing phases."]}}